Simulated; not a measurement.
{"formula": "BeO", "space_group": "P6_3mc", "property": "a first look at the mean thermal expansion and, from orthorhombic up, each axis's", "method": {"name": "quasi-harmonic phonons in a learned potential, starting from the crystal as relaxed in r²SCAN", "program": "the learned potential PET-MAD", "settings": {"potential": "PET-MAD"}, "run_in": "PET-MAD", "by_quantity": ["bulk modulus: PET-MAD, Reuss's bound at 300 K, on a structure that the potential relaxed and DFT didn't", "Grüneisen parameter: PET-MAD, quasi-harmonic to first order, on a structure that the potential relaxed and DFT didn't, at 300 K", "heat capacity: PET-MAD, quasi-harmonic to first order, at constant pressure, on a structure that the potential relaxed and DFT didn't, at 300 K", "linear thermal expansion: PET-MAD, quasi-harmonic to first order, on a structure that the potential relaxed and DFT didn't, at 300 K; a mean over directions", "mean linear thermal expansion: PET-MAD, quasi-harmonic to first order, on a structure that the potential relaxed and DFT didn't; a mean over directions"], "in_general": "The potential, not DFT, relaxes the crystal, whose phonons are calculated with it pulled and pushed. Grüneisen's relation gives the expansion, at the volume of 0 K. A potential's phonons can change erratically with strain. Which axis expands most is often wrong. The potential gives the forces and stresses. Our own scripts relax the crystal and take its compliance and force constants by finite differences, phonopy interpolates those, and the scripts sum over the modes.", "caveats": ["This first-order formula was chosen here over the full quasi-harmonic one because it matched measured expansions better, and this crystal may have been among those compared."]}, "caution": "Some of these results are doubtful; see the notes after them.", "values": {"mean_linear_thermal_expansion_at_300_K_by_a_learned_potential_in_10⁻⁶/K": 4.9, "mean_linear_thermal_expansion_from_300_to_1000_K_by_a_learned_potential_in_10⁻⁶/K": 8.3, "mean_Grüneisen_parameter_at_300_K_by_a_learned_potential": 0.96, "thermal_pressure_coefficient_at_300_K_by_a_learned_potential_in_MPa/K": 2.98, "Reuss_bulk_modulus_at_300_K_by_a_learned_potential_in_GPa": "202.9 (and 213.5 at 0 K without vibrations)", "heat_capacity_at_constant_pressure_at_300_K_by_a_learned_potential_in_J/(K·mol_of_atoms)": 13.0, "thermal_expansion_along_a_at_300_K_by_a_learned_potential_in_10⁻⁶/K": 5.1, "thermal_expansion_along_b_at_300_K_by_a_learned_potential_in_10⁻⁶/K": 5.1, "thermal_expansion_along_c_at_300_K_by_a_learned_potential_in_10⁻⁶/K": 4.4}, "structure": {"cell": {"a": 2.69, "c": 4.37}, "sites": [["Be", "2b", "1/3", "2/3", 0], ["O", "2b", "1/3", "2/3", 0.3777]], "relaxed_in": "r²SCAN", "starting_structure": "a measured one from the Crystallography Open Database"}, "notes_on_the_results": {"notes": ["Thermal expansion, quasi-harmonic to first order, in the learned potential PET-MAD, which learned r²SCAN. The potential itself relaxed the crystal, to 6.85 Å³ per atom, and every value here is for that structure, which DFT didn't relax. The phonons are on a dense mesh, with the crystal pulled and pushed a little. The axes are those of its cell in P6_3mc, with a = 2.69 and c = 4.37 Å. The values along them are very unsure: the length of our pulls alone can part two equivalent directions by 10 × 10⁻⁶/K, as it did when hcp Zr was treated as orthorhombic. It leaves out electrons, spins, defects, melting and other changes of phase, and any anharmonicity beyond the modes' shift with strain.", "At 300 K the mean linear coefficient is 4.9 × 10⁻⁶/K: 5.1 across c and 4.4 along c. The mean coefficient is 0.3 at 100 K, 2.3 at 200 K, 6.6 at 400 K, 7.8 at 500 K, 9.0 at 700 K, 9.7 at 1000 K and 10.1 at 1300 K, and averages 8.3 from 300 to 1000 K. The modes and the stiffness are kept as at 0 K, so a real crystal's coefficient usually rises further when hot.", "At 300 K the coefficient is the mean Grüneisen parameter, 0.96, times the heat capacity, 3.09 J/(K cm³), over three times the bulk modulus, 203.9 GPa by Reuss's bound, all at the volume that zero-point motion gives at 0 K. The first two multiply to the thermal pressure coefficient, by which the pressure rises at fixed volume: 2.98 MPa/K.", "The lowest third of the modes, at 391 cm⁻¹ on average and with 67% of their kinetic energy on O, have a Grüneisen parameter of 0.49, and add 1.2 × 10⁻⁶/K to the mean coefficient. For the middle third (646 cm⁻¹, 56% on O) those are 1.39 and 2.1, and for the highest (809 cm⁻¹, 73% on Be) 1.42 and 1.5.", "If the cell were held, the thermal pressure would grow by 3.05 across c and 2.82 along c, in MPa/K. The compliances that turn that into strain, at the volume of 0 K, are S₁₁ + S₁₂ = 1.93, S₁₃ = −0.28 and S₃₃ = 2.16 per TPa.", "Zero-point motion changes the static crystal's volume by +1.51%, and warming to 300 K by a further +0.15%. That takes the bulk modulus from the static crystal's 213.5 GPa to 202.9. The heat capacity at 300 K is 12.9 J/(K·mol of atoms) at constant volume, and 13.0 at constant pressure."], "on_the_method": {"caveats": ["The phonons are on a dense mesh, with the crystal pulled and pushed a little. The axes are those of its cell in P6_3mc, with a = 2.69 and c = 4.37 Å. The values along them are very unsure: the length of our pulls alone can part two equivalent directions by 10 × 10⁻⁶/K, as it did when hcp Zr was treated as orthorhombic. It leaves out electrons, spins, defects, melting and other changes of phase, and any anharmonicity beyond the modes' shift with strain."]}}, "run_times": {"this_calculation": ["The learned potential PET-MAD, relaxation (4 atoms): 11 s on 4 vCPUs (AMD EPYC).", "The learned potential PET-MAD, relaxation, and quasi-harmonic phonons in supercells (4-atom unit cell): 79 s on 4 vCPUs (AMD EPYC).", "Together these used 6.0 vCPU-minutes."]}}